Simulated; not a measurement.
{"material": "amorphous Sr₀.₈Hf₀.₂O₁.₂ on InGaP₂", "family": "amorphous insulators on silicon, germanium and other cubic channels", "design": {"channel": "InGaP2", "host": "Sr", "guest": "Hf", "share": 0.2, "nitrogen": 0}, "what": "one periodic stack of amorphous Sr₀.₈Hf₀.₂O₁.₂ and InGaP₂(001), with two interfaces", "formula": "Ga24Hf12In24Sr48O84P40", "method": "A stack is periodic, with two abrupt interfaces on InGaP₂(001), and has no native oxide, interlayer, hydrogen or fixed charge. Both of the channel's faces end in Ga and In. The insulator has just enough extra anions to take the electrons of the faces' cut bonds. The channel is an unstrained, ordered cell of eight atoms, and not a random alloy. The insulator was melted and quenched between the faces by the learned potential PET-MAD, with every mass set to 25 u, under restraints that keep the channel whole, its back bonds free of anions, the anions apart and the film unpolarised. Then r²SCAN relaxed it for up to about eight steps at one k-point, with the channel's inner planes held, and lined up the two sides by the potentials at their atoms. The insulator's edges are medians over 6 cells of the glass alone, which PET-MAD quenched and r²SCAN relaxed. They are from PBE0 with 1/ε∞ of exact exchange, in one snapshot of PET-MAD's zero-point and 300 K vibrations. The channel's edges are HSE06's at r²SCAN's lattice, with the valence edge raised as spin–orbit coupling raises r²SCAN's. The code is our DFT code, but for the channel's lattice and spin–orbit shift and the glass's ε∞, which are VASP's.", "check_against_measurements": {"summary": "This method failed its check, against internal photoemission from one group on 12 channels and photoemission from seven groups on silicon. Between channels, a change in the insulator's conduction edge over the channel's valence edge was 0.68 eV off (root mean square), where 0.5 was allowed and predicting no change gives 0.70. A change of insulator was 0.69 eV off for electrons, against 0.64, and 0.87 for holes, against 0.92. Without silica, both were about twice as far off as predicting no change. Against internal photoemission, the conduction edges of insulators other than silica lay 0.5 eV too low on silicon, on average, and 0.5 eV too high on germanium. Barriers for holes were 0.7 eV too high on average, and Al₂O₃'s and HfO₂'s on silicon 0.9 to 2.3 eV too high. Nine of the alloy channels weren't compared, SiGe among them. The channel's gap, which the barrier for electrons subtracts, is unchecked, as are the density, the permittivity and the bonds.", "properties": {}}, "caveats": ["The potential feels no long-range field, and it sets where the ions near the interface end up, and so the interface's dipole. Melting eight pairs again in r²SCAN moved their mean barriers by up to 0.7 eV, and the standard errors leave that out.", "A stack has a gap if r²SCAN gives it over 0.3 eV at its one k-point. The others are averaged in, and the mean is unsound if they are the majority.", "By our own rule, a cell is partly crystallised if its cations' strongest Bragg peak is over half a perfect crystal's. Glassy ones have 0.15 to 0.4 of it, and some lie between.", "The hybrid's gaps of these glasses can miss those of real films by about 2 eV either way. Silica's is 9.9 eV against a measured 8.9 (Afanas'ev and Stesmans, 2000)."], "this_stack": {"electron_barrier_ev": 1.055, "hole_barrier_ev": 2.021, "r2scan_gap_at_one_k_point_ev": 1.872}, "mean_of_all_stacks": {"electron_barrier_ev": 1.341, "hole_barrier_ev": 1.735, "percent_with_a_gap": 100.0}, "partly_crystallised": false, "strongest_bragg_peak_of_the_cations": 0.146, "mean_atom_of_the_channel_faces": {"bonds_to_insulator_anions": 2.25, "bonds_to_insulator_cations": 0.0, "bonds_along_the_face": 0.0, "share_with_under_four_bonds": 0.0}, "largest_force_left_ev_angstrom": 0.16, "quench_ps": 13.8, "structure_from_learned_potential": {"lattice_angstrom": [[11.355, 0.0, 0.0], [0.0, 11.355, 0.0], [0.0, 0.0, 37.783]], "sites_fractional": [["Ga", 0.9844, 0.9704, 0.3745], ["In", 0.2746, 0.283, 0.3755], ["Ga", 0.981, 0.4914, 0.3691], ["In", 0.2169, 0.6925, 0.3868], ["Ga", 0.5229, 0.0527, 0.3792], ["In", 0.7652, 0.2601, 0.3704], ["Ga", 0.5002, 0.4918, 0.375], ["In", 0.748, 0.7628, 0.3849], ["P", 0.1131, 0.3712, 0.3373], ["P", 0.388, 0.1376, 0.3379], ["P", 0.1202, 0.8537, 0.3428], ["P", 0.3788, 0.6246, 0.3421], ["P", 0.6162, 0.3757, 0.3363], ["P", 0.892, 0.1176, 0.3376], ["P", 0.6072, 0.8812, 0.3456], ["P", 0.8704, 0.6348, 0.3396], ["Ga", 0.0012, 0.2457, 0.2999], ["In", 0.2488, 0.9964, 0.3037], ["Ga", 0.9989, 0.7485, 0.3016], ["In", 0.2507, 0.5019, 0.3007], ["Ga", 0.5011, 0.2522, 0.299], ["In", 0.7448, 0.9946, 0.3023], ["Ga", 0.4961, 0.7536, 0.3039], ["In", 0.7498, 0.5037, 0.2999], ["P", 0.1144, 0.125, 0.263], ["P", 0.3856, 0.375, 0.263], ["P", 0.1144, 0.625, 0.263], ["P", 0.3856, 0.875, 0.263], ["P", 0.6144, 0.125, 0.263], ["P", 0.8856, 0.375, 0.263], ["P", 0.6144, 0.625, 0.263], ["P", 0.8856, 0.875, 0.263], ["Ga", 0.0, 0.0, 0.2254], ["In", 0.25, 0.25, 0.2254], ["Ga", 0.0, 0.5, 0.2254], ["In", 0.25, 0.75, 0.2254], ["Ga", 0.5, 0.0, 0.2254], ["In", 0.75, 0.25, 0.2254], ["Ga", 0.5, 0.5, 0.2254], ["In", 0.75, 0.75, 0.2254], ["P", 0.1144, 0.375, 0.1878], ["P", 0.3856, 0.125, 0.1878], ["P", 0.1144, 0.875, 0.1878], ["P", 0.3856, 0.625, 0.1878], ["P", 0.6144, 0.375, 0.1878], ["P", 0.8856, 0.125, 0.1878], ["P", 0.6144, 0.875, 0.1878], ["P", 0.8856, 0.625, 0.1878], ["Ga", 0.0, 0.25, 0.1503], ["In", 0.25, 0.0, 0.1503], ["Ga", 0.0, 0.75, 0.1503], ["In", 0.25, 0.5, 0.1503], ["Ga", 0.5, 0.25, 0.1503], ["In", 0.75, 0.0, 0.1503], ["Ga", 0.5, 0.75, 0.1503], ["In", 0.75, 0.5, 0.1503], ["P", 0.1144, 0.125, 0.1127], ["P", 0.3856, 0.375, 0.1127], ["P", 0.1144, 0.625, 0.1127], ["P", 0.3856, 0.875, 0.1127], ["P", 0.6144, 0.125, 0.1127], ["P", 0.8856, 0.375, 0.1127], ["P", 0.6144, 0.625, 0.1127], ["P", 0.8856, 0.875, 0.1127], ["Ga", 0.0008, 0.9986, 0.0774], ["In", 0.2526, 0.2501, 0.0736], ["Ga", 0.0051, 0.4963, 0.0743], ["In", 0.2569, 0.744, 0.0752], ["Ga", 0.5062, 0.9941, 0.074], ["In", 0.7546, 0.2434, 0.0749], ["Ga", 0.4996, 0.5008, 0.0747], ["In", 0.7564, 0.7435, 0.073], ["P", 0.1256, 0.3843, 0.0363], ["P", 0.3838, 0.1114, 0.0349], ["P", 0.1161, 0.8747, 0.0411], ["P", 0.3787, 0.6143, 0.0367], ["P", 0.6226, 0.3752, 0.0388], ["P", 0.8941, 0.1171, 0.038], ["P", 0.6285, 0.8767, 0.034], ["P", 0.8965, 0.6165, 0.0334], ["Ga", 0.0118, 0.2507, 0.0036], ["In", 0.2131, 0.0142, 1.0], ["Ga", 0.0225, 0.7495, 0.0004], ["In", 0.2495, 0.4968, 0.9875], ["Ga", 0.4904, 0.2615, 0.0056], ["In", 0.807, 0.9664, 0.997], ["Ga", 0.5152, 0.7251, 0.0046], ["In", 0.7644, 0.4795, 0.9968], ["O", 0.6251, 0.151, 0.5723], ["O", 0.1732, 0.418, 0.9415], ["O", 0.7286, 0.5072, 0.5776], ["O", 0.0921, 0.8308, 0.6816], ["O", 0.0538, 0.0397, 0.4124], ["Sr", 0.6796, 0.5118, 0.8599], ["Sr", 0.1179, 0.7077, 0.631], ["O", 0.9025, 0.3359, 0.9783], ["O", 0.0125, 0.2138, 0.8367], ["O", 0.4797, 0.7092, 0.4871], ["O", 0.241, 0.088, 0.8169], ["Sr", 0.6509, 0.3181, 0.5312], ["Sr", 0.6183, 0.4315, 0.6313], ["O", 0.7695, 0.7082, 0.4373], ["O", 0.219, 0.3349, 0.5683], ["Sr", 0.2843, 0.4755, 0.612], ["O", 0.4024, 0.3667, 0.6508], ["Sr", 0.1204, 0.1827, 0.5954], ["Sr", 0.39, 0.5328, 0.6985], ["Sr", 0.9893, 0.7231, 0.4464], ["O", 0.353, 0.6889, 0.7421], ["O", 0.4333, 0.8908, 0.6552], ["O", 0.8675, 0.9572, 0.5714], ["O", 0.8455, 0.0585, 0.7841], ["O", 0.6682, 0.8173, 0.6499], ["Sr", 0.7542, 0.2381, 0.9414], ["Sr", 0.519, 0.4613, 0.9467], ["Hf", 0.773, 0.9088, 0.7733], ["Sr", 0.7461, 0.7813, 0.5902], ["Sr", 0.5579, 0.8083, 0.8574], ["O", 0.6107, 0.9043, 0.7545], ["O", 0.5782, 0.5659, 0.4104], ["Sr", 0.8205, 0.0843, 0.8463], ["Sr", 0.7553, 0.4935, 0.44], ["O", 0.229, 0.9305, 0.9509], ["O", 0.7106, 0.699, 0.8858], ["Sr", 0.3615, 0.8843, 0.5904], ["O", 0.3974, 0.8534, 0.8164], ["O", 0.1302, 0.8698, 0.7576], ["Sr", 0.2494, 0.7382, 0.7921], ["Sr", 0.4407, 0.2312, 0.6978], ["Hf", 0.8565, 0.6, 0.7691], ["O", 0.9599, 0.6453, 0.723], ["O", 0.8349, 0.5647, 0.8202], ["O", 0.4345, 0.3338, 0.8964], ["O", 0.4934, 0.2127, 0.8237], ["O", 0.6219, 0.9086, 0.4655], ["O", 0.4057, 0.0451, 0.7232], ["Sr", 0.4245, 0.399, 0.8007], ["O", 0.8735, 0.8897, 0.4005], ["Sr", 0.917, 0.1448, 0.5293], ["O", 0.645, 0.1499, 0.3994], ["Sr", 0.7654, 0.0421, 0.442], ["Sr", 0.3998, 0.8855, 0.4561], ["Sr", 0.4429, 0.2269, 0.4471], ["O", 0.808, 0.4588, 0.6693], ["O", 0.752, 0.4807, 0.9408], ["Hf", 0.2908, 0.7551, 0.9462], ["O", 0.0907, 0.4974, 0.6423], ["O", 0.3036, 0.2025, 0.504], ["Hf", 0.5032, 0.7348, 0.6427], ["O", 0.9181, 0.2466, 0.5895], ["Sr", 0.9121, 0.4508, 0.608], ["Sr", 0.2516, 0.5222, 0.8871], ["Sr", 0.2965, 0.9519, 0.8684], ["O", 0.0788, 0.5713, 0.4011], ["O", 0.6941, 0.2357, 0.8794], ["Sr", 0.8632, 0.6056, 0.5267], ["Sr", 0.5359, 0.0057, 0.9525], ["Hf", 0.015, 0.8572, 0.5567], ["O", 0.6143, 0.1794, 0.6614], ["Sr", 0.0542, 0.3938, 0.4451], ["O", 0.9917, 0.9451, 0.862], ["O", 0.0386, 0.5486, 0.8763], ["O", 0.5223, 0.7306, 0.5912], ["Sr", 0.9883, 0.4993, 0.9352], ["Sr", 0.9967, 0.4566, 0.6973], ["Sr", 0.7469, 0.7161, 0.9444], ["Sr", 0.2369, 0.7273, 0.5093], ["O", 0.4862, 0.0378, 0.8903], ["O", 0.3003, 0.5252, 0.5155], ["Hf", 0.3421, 0.3639, 0.5301], ["O", 0.1968, 0.1361, 0.8925], ["O", 0.6203, 0.6212, 0.985], ["Sr", 0.5967, 0.978, 0.691], ["Sr", 0.4172, 0.5394, 0.4553], ["Sr", 0.46, 0.2034, 0.6059], ["Hf", 0.5236, 0.2037, 0.8739], ["O", 0.4649, 0.3911, 0.5684], ["O", 0.0949, 0.0296, 0.5467], ["O", 0.7053, 0.6037, 0.7458], ["O", 0.9422, 0.5335, 0.4729], ["Sr", 0.5425, 0.5879, 0.5434], ["Sr", 0.7614, 0.678, 0.6863], ["Sr", 0.0486, 0.0112, 0.7996], ["Sr", 0.2802, 0.2436, 0.941], ["O", 0.3503, 0.5873, 0.9471], ["Sr", 0.9986, 0.4258, 0.8257], ["O", 0.2503, 0.717, 0.44], ["Sr", 0.7724, 0.1148, 0.613], ["O", 0.3977, 0.3934, 0.401], ["O", 0.734, 0.148, 0.497], ["Sr", 0.4434, 0.0346, 0.7844], ["O", 0.1777, 0.8051, 0.5733], ["O", 0.2247, 0.3812, 0.8336], ["O", 0.5696, 0.5963, 0.6708], ["O", 0.0157, 0.7785, 0.5106], ["O", 0.2146, 0.9836, 0.4789], ["O", 0.5154, 0.575, 0.8257], ["O", 0.4908, 0.3859, 0.7388], ["O", 0.481, 0.3665, 0.4932], ["Sr", 0.6992, 0.3954, 0.7248], ["Hf", 0.6507, 0.7384, 0.4788], ["Sr", 0.6232, 0.993, 0.5266], ["O", 0.4271, 0.0402, 0.417], ["O", 0.558, 0.2152, 0.9634], ["O", 0.3812, 0.3623, 0.9867], ["O", 0.1356, 0.6791, 0.9714], ["O", 0.8855, 0.3847, 0.3964], ["O", 0.9173, 0.8361, 0.9727], ["O", 0.2894, 0.7559, 0.8953], ["Hf", 0.1809, 0.2146, 0.8464], ["O", 0.6802, 0.5601, 0.4945], ["Hf", 0.0023, 0.8155, 0.7252], ["O", 0.9065, 0.4366, 0.7579], ["Sr", 0.8877, 0.7538, 0.8505], ["O", 0.7238, 0.8883, 0.8253], ["Sr", 0.2947, 0.8728, 0.7049], ["Hf", 0.14, 0.1108, 0.4502], ["O", 0.9032, 0.7764, 0.782], ["O", 0.2256, 0.2446, 0.4276], ["Sr", 0.0457, 0.0013, 0.9219], ["O", 0.8445, 0.8875, 0.7205], ["O", 0.022, 0.1989, 0.4753], ["O", 0.105, 0.1455, 0.9766], ["O", 0.3931, 0.9338, 0.5264], ["Hf", 0.265, 0.0525, 0.5283], ["O", 0.9486, 0.7167, 0.5857], ["O", 0.7105, 0.7784, 0.5263], ["O", 0.7496, 0.0193, 0.948], ["O", 0.335, 0.6628, 0.6455], ["O", 0.3073, 0.0848, 0.5809], ["Sr", 0.535, 0.7051, 0.7727], ["O", 0.4487, 0.8106, 0.9667]]}, "structure_after_r2scan": {"lattice_angstrom": [[11.355, 0.0, 0.0], [0.0, 11.355, 0.0], [0.0, 0.0, 37.783]], "sites_fractional": [["Ga", 0.9674, 0.9698, 0.3753], ["In", 0.2741, 0.2894, 0.3741], ["Ga", 0.9798, 0.4888, 0.3707], ["In", 0.2104, 0.6967, 0.3854], ["Ga", 0.5221, 0.0528, 0.3777], ["In", 0.7641, 0.2613, 0.3699], ["Ga", 0.5028, 0.4962, 0.3723], ["In", 0.728, 0.7441, 0.3851], ["P", 0.1103, 0.3723, 0.3367], ["P", 0.3864, 0.1397, 0.3373], ["P", 0.1137, 0.8597, 0.344], ["P", 0.3752, 0.6277, 0.3414], ["P", 0.615, 0.3745, 0.3349], ["P", 0.8896, 0.1188, 0.3367], ["P", 0.6032, 0.8782, 0.3446], ["P", 0.8698, 0.6333, 0.3401], ["Ga", 0.0002, 0.2453, 0.2995], ["In", 0.2476, 0.996, 0.3042], ["Ga", 0.9967, 0.7486, 0.3023], ["In", 0.2495, 0.5014, 0.3006], ["Ga", 0.5003, 0.2512, 0.2984], ["In", 0.7432, 0.9924, 0.3026], ["Ga", 0.4951, 0.7536, 0.3033], ["In", 0.7511, 0.5038, 0.3], ["P", 0.1144, 0.125, 0.263], ["P", 0.3856, 0.375, 0.263], ["P", 0.1144, 0.625, 0.263], ["P", 0.3856, 0.875, 0.263], ["P", 0.6144, 0.125, 0.263], ["P", 0.8856, 0.375, 0.263], ["P", 0.6144, 0.625, 0.263], ["P", 0.8856, 0.875, 0.263], ["Ga", 0.0, 0.0, 0.2254], ["In", 0.25, 0.25, 0.2254], ["Ga", 0.0, 0.5, 0.2254], ["In", 0.25, 0.75, 0.2254], ["Ga", 0.5, 0.0, 0.2254], ["In", 0.75, 0.25, 0.2254], ["Ga", 0.5, 0.5, 0.2254], ["In", 0.75, 0.75, 0.2254], ["P", 0.1144, 0.375, 0.1878], ["P", 0.3856, 0.125, 0.1878], ["P", 0.1144, 0.875, 0.1878], ["P", 0.3856, 0.625, 0.1878], ["P", 0.6144, 0.375, 0.1878], ["P", 0.8856, 0.125, 0.1878], ["P", 0.6144, 0.875, 0.1878], ["P", 0.8856, 0.625, 0.1878], ["Ga", 0.0, 0.25, 0.1503], ["In", 0.25, 0.0, 0.1503], ["Ga", 0.0, 0.75, 0.1503], ["In", 0.25, 0.5, 0.1503], ["Ga", 0.5, 0.25, 0.1503], ["In", 0.75, 0.0, 0.1503], ["Ga", 0.5, 0.75, 0.1503], ["In", 0.75, 0.5, 0.1503], ["P", 0.1144, 0.125, 0.1127], ["P", 0.3856, 0.375, 0.1127], ["P", 0.1144, 0.625, 0.1127], ["P", 0.3856, 0.875, 0.1127], ["P", 0.6144, 0.125, 0.1127], ["P", 0.8856, 0.375, 0.1127], ["P", 0.6144, 0.625, 0.1127], ["P", 0.8856, 0.875, 0.1127], ["Ga", 0.0001, 0.9996, 0.0771], ["In", 0.2519, 0.2506, 0.0736], ["Ga", 0.0045, 0.4976, 0.0743], ["In", 0.255, 0.7456, 0.0753], ["Ga", 0.5045, 0.9962, 0.0738], ["In", 0.7522, 0.2457, 0.0751], ["Ga", 0.4982, 0.5023, 0.0748], ["In", 0.7553, 0.7455, 0.0731], ["P", 0.1256, 0.3864, 0.0362], ["P", 0.3821, 0.1132, 0.034], ["P", 0.116, 0.8775, 0.0403], ["P", 0.3766, 0.6162, 0.0364], ["P", 0.6204, 0.3775, 0.0384], ["P", 0.893, 0.1205, 0.0381], ["P", 0.6287, 0.8803, 0.0338], ["P", 0.8968, 0.6209, 0.0334], ["Ga", 0.0097, 0.254, 0.0036], ["In", 0.2105, 0.0168, 0.9982], ["Ga", 0.0211, 0.755, 0.9993], ["In", 0.248, 0.5005, 0.9871], ["Ga", 0.4871, 0.2656, 0.0047], ["In", 0.8053, 0.9721, 0.9964], ["Ga", 0.5126, 0.731, 0.0051], ["In", 0.7641, 0.4838, 0.9975], ["O", 0.6115, 0.1632, 0.5689], ["O", 0.1708, 0.4216, 0.9412], ["O", 0.7184, 0.5325, 0.5818], ["O", 0.0765, 0.8498, 0.6801], ["O", 0.0086, 0.0455, 0.417], ["Sr", 0.6764, 0.5076, 0.8611], ["Sr", 0.1068, 0.7215, 0.6301], ["O", 0.9025, 0.3425, 0.9785], ["O", 0.9967, 0.2222, 0.8346], ["O", 0.4683, 0.7059, 0.4876], ["O", 0.2219, 0.0875, 0.817], ["Sr", 0.6324, 0.3244, 0.5255], ["Sr", 0.6115, 0.4408, 0.634], ["O", 0.7606, 0.7093, 0.4391], ["O", 0.2007, 0.3564, 0.5643], ["Sr", 0.2734, 0.4867, 0.6108], ["O", 0.3904, 0.3784, 0.6495], ["Sr", 0.108, 0.1988, 0.5915], ["Sr", 0.3774, 0.5491, 0.6979], ["Sr", 0.9768, 0.7352, 0.4433], ["O", 0.3402, 0.7036, 0.7413], ["O", 0.4195, 0.9034, 0.654], ["O", 0.8525, 0.9661, 0.5678], ["O", 0.8153, 0.0518, 0.7912], ["O", 0.6566, 0.8314, 0.6494], ["Sr", 0.7528, 0.2511, 0.9423], ["Sr", 0.517, 0.469, 0.9474], ["Hf", 0.7514, 0.9073, 0.7724], ["Sr", 0.7383, 0.7876, 0.5904], ["Sr", 0.5151, 0.7668, 0.8591], ["O", 0.5938, 0.9207, 0.7507], ["O", 0.5896, 0.5809, 0.4044], ["Sr", 0.8155, 0.1149, 0.8501], ["Sr", 0.7608, 0.4933, 0.4409], ["O", 0.2216, 0.9346, 0.9482], ["O", 0.6909, 0.6962, 0.8876], ["Sr", 0.3489, 0.8966, 0.5885], ["O", 0.3818, 0.8592, 0.816], ["O", 0.121, 0.8881, 0.7556], ["Sr", 0.232, 0.7521, 0.7905], ["Sr", 0.4329, 0.246, 0.6966], ["Hf", 0.8514, 0.6159, 0.77], ["O", 0.9533, 0.6589, 0.7222], ["O", 0.8274, 0.572, 0.8203], ["O", 0.422, 0.354, 0.8953], ["O", 0.4817, 0.2204, 0.8243], ["O", 0.6129, 0.9057, 0.4659], ["O", 0.3912, 0.0624, 0.7221], ["Sr", 0.4122, 0.4061, 0.8006], ["O", 0.8587, 0.8767, 0.3976], ["Sr", 0.9018, 0.1537, 0.5276], ["O", 0.6444, 0.1484, 0.3973], ["Sr", 0.7579, 0.0343, 0.4396], ["Sr", 0.3911, 0.8907, 0.4563], ["Sr", 0.4356, 0.2271, 0.4454], ["O", 0.7971, 0.4722, 0.6704], ["O", 0.752, 0.4878, 0.9414], ["Hf", 0.2918, 0.7616, 0.9455], ["O", 0.0797, 0.5107, 0.6416], ["O", 0.3014, 0.2104, 0.5037], ["Hf", 0.4922, 0.7486, 0.6421], ["O", 0.9036, 0.2582, 0.588], ["Sr", 0.9009, 0.4628, 0.6083], ["Sr", 0.252, 0.5203, 0.8875], ["Sr", 0.2934, 0.967, 0.8713], ["O", 0.0784, 0.5724, 0.4016], ["O", 0.6828, 0.2651, 0.8795], ["Sr", 0.8594, 0.6162, 0.5263], ["Sr", 0.5387, 0.0141, 0.9525], ["Hf", 0.0046, 0.8683, 0.5547], ["O", 0.6014, 0.1968, 0.657], ["Sr", 0.0888, 0.4238, 0.4561], ["O", 0.9553, 0.9561, 0.8642], ["O", 0.0391, 0.5497, 0.8769], ["O", 0.5115, 0.7483, 0.5907], ["Sr", 0.9887, 0.5083, 0.9365], ["Sr", 0.9879, 0.4701, 0.6972], ["Sr", 0.743, 0.7175, 0.9454], ["Sr", 0.2205, 0.723, 0.5059], ["O", 0.4692, 0.0673, 0.8939], ["O", 0.2497, 0.5077, 0.4985], ["Hf", 0.3229, 0.3747, 0.525], ["O", 0.1778, 0.1444, 0.8916], ["O", 0.615, 0.6257, 0.985], ["Sr", 0.5817, 0.9932, 0.6892], ["Sr", 0.4093, 0.5463, 0.4509], ["Sr", 0.447, 0.2206, 0.6025], ["Hf", 0.5128, 0.2241, 0.8748], ["O", 0.4429, 0.4119, 0.5641], ["O", 0.0824, 0.0388, 0.5449], ["O", 0.6999, 0.6222, 0.7467], ["O", 0.9403, 0.5483, 0.4726], ["Sr", 0.5458, 0.598, 0.5463], ["Sr", 0.7503, 0.6931, 0.6866], ["Sr", 0.0253, 0.0051, 0.8023], ["Sr", 0.2713, 0.2437, 0.9407], ["O", 0.3469, 0.5931, 0.9463], ["Sr", 0.9945, 0.4386, 0.826], ["O", 0.2464, 0.7243, 0.4384], ["Sr", 0.7568, 0.1257, 0.6105], ["O", 0.4009, 0.3983, 0.3993], ["O", 0.7198, 0.1547, 0.4936], ["Sr", 0.4281, 0.0419, 0.7841], ["O", 0.1683, 0.8117, 0.5699], ["O", 0.2147, 0.3812, 0.8314], ["O", 0.558, 0.6103, 0.6708], ["O", 0.0039, 0.7906, 0.5087], ["O", 0.2033, 0.9994, 0.4759], ["O", 0.5011, 0.5766, 0.8282], ["O", 0.4806, 0.4013, 0.7379], ["O", 0.4654, 0.3794, 0.4894], ["Sr", 0.6892, 0.417, 0.7266], ["Hf", 0.6402, 0.7366, 0.4794], ["Sr", 0.6162, 0.9967, 0.5255], ["O", 0.4299, 0.0387, 0.416], ["O", 0.5576, 0.2226, 0.9625], ["O", 0.3779, 0.3643, 0.9851], ["O", 0.1326, 0.6856, 0.9694], ["O", 0.8768, 0.3873, 0.3952], ["O", 0.9159, 0.8426, 0.9715], ["O", 0.3101, 0.7654, 0.8945], ["Hf", 0.1647, 0.2179, 0.8451], ["O", 0.6754, 0.5568, 0.4953], ["Hf", 0.9916, 0.8296, 0.7245], ["O", 0.9001, 0.453, 0.7577], ["Sr", 0.8536, 0.765, 0.8505], ["O", 0.6817, 0.8269, 0.8147], ["Sr", 0.2823, 0.8892, 0.7047], ["Hf", 0.119, 0.1222, 0.4485], ["O", 0.9059, 0.79, 0.782], ["O", 0.2188, 0.2435, 0.425], ["Sr", 0.0225, 0.0003, 0.9249], ["O", 0.8301, 0.8948, 0.7208], ["O", 0.0255, 0.2209, 0.4784], ["O", 0.0999, 0.148, 0.9759], ["O", 0.382, 0.9437, 0.5244], ["Hf", 0.2533, 0.06, 0.526], ["O", 0.9412, 0.7285, 0.5842], ["O", 0.6985, 0.777, 0.5268], ["O", 0.7572, 0.0316, 0.9467], ["O", 0.3245, 0.6739, 0.6435], ["O", 0.2936, 0.0983, 0.5786], ["Sr", 0.5261, 0.7211, 0.7746], ["O", 0.4442, 0.8189, 0.9674]]}, "definitions": "The barrier for holes is the channel's valence edge less the insulator's, and that for electrons is the insulator's conduction edge less the channel's. By our own rule, the glass's valence edge passes over one filled level for every 20 anions, which in oxides usually puts it 0.2 to 0.7 eV under the highest, and with nitrogen can put it further. Its conduction edge passes over up to as many empty levels that are spread over fewer than ten atoms.", "run_times": ["r²SCAN and HSE06 on the channel's crystal in our DFT code (8 atoms): 85 s on 16 vCPUs (Intel Xeon).", "melt, quench and vibrations of the glass with PET-MAD, 6 runs (99 atoms): 2,639 to 2,759 s each on 4 vCPUs (AMD EPYC).", "r²SCAN relaxation of the glass in our DFT code, 6 runs (99 atoms): 403 to 711 s each on 16 vCPUs (AMD EPYC).", "levels of the glass in our DFT code, once with HSE06 and twice with dielectric-dependent PBE0, 6 runs (99 atoms): 349 to 619 s each on 16 vCPUs (AMD EPYC).", "melt and quench of the insulator on the channel with PET-MAD, 10 runs (232 atoms): 530 to 2,420 s each on 16 vCPUs (AMD EPYC, Intel Xeon).", "r²SCAN relaxation of the stack in our DFT code, 10 runs (232 atoms): 257 to 887 s each on 16 vCPUs (AMD EPYC, Intel Xeon)."]}